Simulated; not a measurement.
{"material": "amorphous BInO₃ on 4H-SiC", "family": "amorphous insulators on GaN and silicon carbide", "design": {"channel": "4H-SiC", "host": "B", "guest": "In", "share": 0.5, "nitrogen": 0}, "what": "one periodic stack of amorphous BInO₃ and 4H-SiC(0001), with two interfaces", "formula": "In23B23C120H24O81Si120", "method": "Quenched from the melt with the learned potential PET-MAD, and partly relaxed in r²SCAN with the channel's inner planes held. The barriers use this stack's line-up, HSE06 edges for the channel, and dielectric-dependent PBE0 edges for the vibrating glass. The channel is two mirrored halves, whose backs are capped with hydrogen and face each other across a gap.", "check_against_measurements": {"summary": "Barriers for holes were compared with 18 photoemission values from three groups, mostly of simple oxides on GaN. A change of insulator within one group's values was 0.63 eV off, against 1.03 eV for predicting no change, but among the metal oxides alone it was hardly better than predicting no change. Barriers for electrons failed the same check (1.6 eV off, no better than no change), and oxynitrides, the interface's own dipole and the other properties are unchecked.", "properties": {"barrier for holes": {"bar": "missed, with an error in a change of 0.63 eV, where 0.5 was allowed and predicting no change gives 1.03", "least_change_taken_as_resolved": "0.65 eV"}}, "failed": {"barrier for electrons": "an error in a change of 1.63 eV, against a bar of 0.50 and 1.60 for predicting no change"}}, "known_limit": "Against 12 measured cases on GaN and SiC, ten of this method's conduction edges were within about 0.8 eV, as often high as low. MgO's was about 3 eV too low, and that of an oxide of Al and Ti 1.5 eV too high. So a change in the barrier for electrons between insulators was no better than predicting none.", "caveats": ["By our own rule, a cell is partly crystallised if its cations' strongest Bragg peak is over half a perfect crystal's. Glassy ones have 0.15 to 0.4 of it, and some lie between.", "The hybrid's gaps of these glasses can miss those of real films by about 2 eV either way. Silica's is 9.9 eV against a measured 8.9 (Afanas'ev and Stesmans, 2000), and MgO's barriers on GaN are 2.3 eV for holes and 0.1 for electrons, against a measured 1.2 and 2.8 (Supardan and colleagues, 2019)."], "quench_ps": 13.8, "partly_crystallised": false, "strongest_bragg_peak_of_the_cations": 0.187, "barriers_ev": {"electrons": -1.04, "holes": 2.79}, "r2scan_gap_at_one_k_point_ev": 0.104, "largest_force_left_ev_angstrom": 0.566, "structure_from_learned_potential": {"lattice_angstrom": [[9.228, 5.328, 0.0], [-9.228, 5.328, 0.0], [0.0, 0.0, 45.73]], "sites_fractional": [["Si", 0.9937, 0.503, 0.6003], ["Si", 0.1658, 0.8336, 0.6008], ["Si", 0.9983, 0.9976, 0.6005], ["Si", 0.1687, 0.3365, 0.599], ["Si", 0.3328, 0.6659, 0.5996], ["Si", 0.3344, 0.1695, 0.5991], ["Si", 0.4979, 0.4944, 0.5977], ["Si", 0.6637, 0.8283, 0.6002], ["Si", 0.4984, 0.9971, 0.6008], ["Si", 0.6578, 0.3324, 0.5998], ["Si", 0.8325, 0.6652, 0.5975], ["Si", 0.8319, 0.1643, 0.6008], ["C", 0.1646, 0.6655, 0.5863], ["C", 0.3333, 1.0, 0.5865], ["C", 0.1648, 0.166, 0.5858], ["C", 0.3344, 0.5014, 0.585], ["C", 0.4992, 0.8326, 0.5856], ["C", 0.4974, 0.3317, 0.5833], ["C", 0.6649, 0.6643, 0.5855], ["C", 0.8309, 0.9979, 0.5862], ["C", 0.6654, 0.1662, 0.5874], ["C", 0.8279, 0.4963, 0.5849], ["C", 1.0, 0.8333, 0.5855], ["C", 0.9973, 0.3347, 0.5871], ["Si", 0.1662, 0.6664, 0.5449], ["Si", 0.3334, 0.9998, 0.5449], ["Si", 0.1662, 0.1663, 0.5447], ["Si", 0.3335, 0.5003, 0.5441], ["Si", 0.4999, 0.8335, 0.5446], ["Si", 0.4996, 0.333, 0.5434], ["Si", 0.6663, 0.6665, 0.5442], ["Si", 0.8328, 0.9997, 0.5449], ["Si", 0.6663, 0.1664, 0.5452], ["Si", 0.8322, 0.4988, 0.5441], ["Si", 0.0006, 0.8339, 0.5445], ["Si", 0.9991, 0.3336, 0.5451], ["C", 0.1667, 0.5, 0.5306], ["C", 0.3333, 0.8333, 0.5306], ["C", 0.1667, 1.0, 0.5306], ["C", 0.3333, 0.3333, 0.5306], ["C", 0.5, 0.6667, 0.5306], ["C", 0.5, 0.1667, 0.5306], ["C", 0.6667, 0.5, 0.5306], ["C", 0.8333, 0.8333, 0.5306], ["C", 0.6667, 1.0, 0.5306], ["C", 0.8333, 0.3333, 0.5306], ["C", 0.0, 0.6667, 0.5306], ["C", 0.0, 0.1667, 0.5306], ["Si", 0.1667, 0.5, 0.4891], ["Si", 0.3333, 0.8333, 0.4891], ["Si", 0.1667, 1.0, 0.4891], ["Si", 0.3333, 0.3333, 0.4891], ["Si", 0.5, 0.6667, 0.4891], ["Si", 0.5, 0.1667, 0.4891], ["Si", 0.6667, 0.5, 0.4891], ["Si", 0.8333, 0.8333, 0.4891], ["Si", 0.6667, 1.0, 0.4891], ["Si", 0.8333, 0.3333, 0.4891], ["Si", 0.0, 0.6667, 0.4891], ["Si", 0.0, 0.1667, 0.4891], ["C", 0.1667, 0.6667, 0.4753], ["C", 0.3333, 0.0, 0.4753], ["C", 0.1667, 0.1667, 0.4753], ["C", 0.3333, 0.5, 0.4753], ["C", 0.5, 0.8333, 0.4753], ["C", 0.5, 0.3333, 0.4753], ["C", 0.6667, 0.6667, 0.4753], ["C", 0.8333, 0.0, 0.4753], ["C", 0.6667, 0.1667, 0.4753], ["C", 0.8333, 0.5, 0.4753], ["C", 0.0, 0.8333, 0.4753], ["C", 0.0, 0.3333, 0.4753], ["Si", 0.1667, 0.6667, 0.4341], ["Si", 0.3333, 0.0, 0.4341], ["Si", 0.1667, 0.1667, 0.4341], ["Si", 0.3333, 0.5, 0.4341], ["Si", 0.5, 0.8333, 0.4341], ["Si", 0.5, 0.3333, 0.4341], ["Si", 0.6667, 0.6667, 0.4341], ["Si", 0.8333, 0.0, 0.4341], ["Si", 0.6667, 0.1667, 0.4341], ["Si", 0.8333, 0.5, 0.4341], ["Si", 0.0, 0.8333, 0.4341], ["Si", 0.0, 0.3333, 0.4341], ["C", 1.0, 0.5, 0.4204], ["C", 0.1667, 0.8333, 0.4204], ["C", 0.0, 0.0, 0.4204], ["C", 0.1667, 0.3333, 0.4204], ["C", 0.3333, 0.6667, 0.4204], ["C", 0.3333, 0.1667, 0.4204], ["C", 0.5, 0.5, 0.4204], ["C", 0.6667, 0.8333, 0.4204], ["C", 0.5, 1.0, 0.4204], ["C", 0.6667, 0.3333, 0.4204], ["C", 0.8333, 0.6667, 0.4204], ["C", 0.8333, 0.1667, 0.4204], ["Si", 1.0, 0.5, 0.379], ["Si", 0.1667, 0.8333, 0.379], ["Si", 0.0, 0.0, 0.379], ["Si", 0.1667, 0.3333, 0.379], ["Si", 0.3333, 0.6667, 0.379], ["Si", 0.3333, 0.1667, 0.379], ["Si", 0.5, 0.5, 0.379], ["Si", 0.6667, 0.8333, 0.379], ["Si", 0.5, 1.0, 0.379], ["Si", 0.6667, 0.3333, 0.379], ["Si", 0.8333, 0.6667, 0.379], ["Si", 0.8333, 0.1667, 0.379], ["C", 0.1667, 0.6667, 0.3652], ["C", 0.3333, 0.0, 0.3652], ["C", 0.1667, 0.1667, 0.3652], ["C", 0.3333, 0.5, 0.3652], ["C", 0.5, 0.8333, 0.3652], ["C", 0.5, 0.3333, 0.3652], ["C", 0.6667, 0.6667, 0.3652], ["C", 0.8333, 0.0, 0.3652], ["C", 0.6667, 0.1667, 0.3652], ["C", 0.8333, 0.5, 0.3652], ["C", 0.0, 0.8333, 0.3652], ["C", 0.0, 0.3333, 0.3652], ["H", 0.1667, 0.6667, 0.3418], ["H", 0.3333, 0.0, 0.3418], ["H", 0.1667, 0.1667, 0.3418], ["H", 0.3333, 0.5, 0.3418], ["H", 0.5, 0.8333, 0.3418], ["H", 0.5, 0.3333, 0.3418], ["H", 0.6667, 0.6667, 0.3418], ["H", 0.8333, 0.0, 0.3418], ["H", 0.6667, 0.1667, 0.3418], ["H", 0.8333, 0.5, 0.3418], ["H", 0.0, 0.8333, 0.3418], ["H", 0.0, 0.3333, 0.3418], ["Si", 0.0032, 0.5013, 0.999], ["Si", 0.1647, 0.8333, 0.9989], ["Si", 0.0014, 0.0027, 0.9994], ["Si", 0.1751, 0.3396, 0.001], ["Si", 0.3341, 0.674, 0.0002], ["Si", 0.334, 0.169, 0.0002], ["Si", 0.5, 0.5039, 0.0022], ["Si", 0.6674, 0.8348, 0.9988], ["Si", 0.5075, 0.009, 0.9991], ["Si", 0.6653, 0.3323, 0.0008], ["Si", 0.8332, 0.6663, 0.9989], ["Si", 0.8384, 0.1688, 0.0], ["C", 0.1663, 0.6694, 0.0141], ["C", 0.3356, 0.0019, 0.0127], ["C", 0.1688, 0.1695, 0.0142], ["C", 0.3361, 0.5074, 0.0151], ["C", 0.503, 0.8399, 0.0133], ["C", 0.4995, 0.3357, 0.0145], ["C", 0.6683, 0.6687, 0.0137], ["C", 0.8339, 0.0007, 0.0136], ["C", 0.6713, 0.1696, 0.0144], ["C", 0.8337, 0.4999, 0.0132], ["C", 0.9996, 0.8341, 0.0134], ["C", 0.0047, 0.3352, 0.0135], ["Si", 0.1663, 0.6672, 0.0548], ["Si", 0.3336, 0.9999, 0.0544], ["Si", 0.1668, 0.1669, 0.055], ["Si", 0.3336, 0.5015, 0.0556], ["Si", 0.5007, 0.8349, 0.0545], ["Si", 0.4997, 0.3336, 0.0553], ["Si", 0.6674, 0.6674, 0.0548], ["Si", 0.8332, 0.9998, 0.0546], ["Si", 0.6676, 0.1668, 0.0551], ["Si", 0.8336, 0.5002, 0.0545], ["Si", 0.9998, 0.8332, 0.0545], ["Si", 0.0008, 0.3336, 0.0547], ["C", 0.1667, 0.5, 0.0687], ["C", 0.3333, 0.8333, 0.0687], ["C", 0.1667, 1.0, 0.0687], ["C", 0.3333, 0.3333, 0.0687], ["C", 0.5, 0.6667, 0.0687], ["C", 0.5, 0.1667, 0.0687], ["C", 0.6667, 0.5, 0.0687], ["C", 0.8333, 0.8333, 0.0687], ["C", 0.6667, 1.0, 0.0687], ["C", 0.8333, 0.3333, 0.0687], ["C", 0.0, 0.6667, 0.0687], ["C", 0.0, 0.1667, 0.0687], ["Si", 0.1667, 0.5, 0.1101], ["Si", 0.3333, 0.8333, 0.1101], ["Si", 0.1667, 1.0, 0.1101], ["Si", 0.3333, 0.3333, 0.1101], ["Si", 0.5, 0.6667, 0.1101], ["Si", 0.5, 0.1667, 0.1101], ["Si", 0.6667, 0.5, 0.1101], ["Si", 0.8333, 0.8333, 0.1101], ["Si", 0.6667, 1.0, 0.1101], ["Si", 0.8333, 0.3333, 0.1101], ["Si", 0.0, 0.6667, 0.1101], ["Si", 0.0, 0.1667, 0.1101], ["C", 0.1667, 0.6667, 0.1239], ["C", 0.3333, 0.0, 0.1239], ["C", 0.1667, 0.1667, 0.1239], ["C", 0.3333, 0.5, 0.1239], ["C", 0.5, 0.8333, 0.1239], ["C", 0.5, 0.3333, 0.1239], ["C", 0.6667, 0.6667, 0.1239], ["C", 0.8333, 0.0, 0.1239], ["C", 0.6667, 0.1667, 0.1239], ["C", 0.8333, 0.5, 0.1239], ["C", 0.0, 0.8333, 0.1239], ["C", 0.0, 0.3333, 0.1239], ["Si", 0.1667, 0.6667, 0.1652], ["Si", 0.3333, 0.0, 0.1652], ["Si", 0.1667, 0.1667, 0.1652], ["Si", 0.3333, 0.5, 0.1652], ["Si", 0.5, 0.8333, 0.1652], ["Si", 0.5, 0.3333, 0.1652], ["Si", 0.6667, 0.6667, 0.1652], ["Si", 0.8333, 0.0, 0.1652], ["Si", 0.6667, 0.1667, 0.1652], ["Si", 0.8333, 0.5, 0.1652], ["Si", 0.0, 0.8333, 0.1652], ["Si", 0.0, 0.3333, 0.1652], ["C", 1.0, 0.5, 0.1788], ["C", 0.1667, 0.8333, 0.1788], ["C", 0.0, 0.0, 0.1788], ["C", 0.1667, 0.3333, 0.1788], ["C", 0.3333, 0.6667, 0.1788], ["C", 0.3333, 0.1667, 0.1788], ["C", 0.5, 0.5, 0.1788], ["C", 0.6667, 0.8333, 0.1788], ["C", 0.5, 1.0, 0.1788], ["C", 0.6667, 0.3333, 0.1788], ["C", 0.8333, 0.6667, 0.1788], ["C", 0.8333, 0.1667, 0.1788], ["Si", 1.0, 0.5, 0.2202], ["Si", 0.1667, 0.8333, 0.2202], ["Si", 0.0, 0.0, 0.2202], ["Si", 0.1667, 0.3333, 0.2202], ["Si", 0.3333, 0.6667, 0.2202], ["Si", 0.3333, 0.1667, 0.2202], ["Si", 0.5, 0.5, 0.2202], ["Si", 0.6667, 0.8333, 0.2202], ["Si", 0.5, 1.0, 0.2202], ["Si", 0.6667, 0.3333, 0.2202], ["Si", 0.8333, 0.6667, 0.2202], ["Si", 0.8333, 0.1667, 0.2202], ["C", 0.1667, 0.6667, 0.234], ["C", 0.3333, 0.0, 0.234], ["C", 0.1667, 0.1667, 0.234], ["C", 0.3333, 0.5, 0.234], ["C", 0.5, 0.8333, 0.234], ["C", 0.5, 0.3333, 0.234], ["C", 0.6667, 0.6667, 0.234], ["C", 0.8333, 0.0, 0.234], ["C", 0.6667, 0.1667, 0.234], ["C", 0.8333, 0.5, 0.234], ["C", 0.0, 0.8333, 0.234], ["C", 0.0, 0.3333, 0.234], ["H", 0.1667, 0.6667, 0.2574], ["H", 0.3333, 0.0, 0.2574], ["H", 0.1667, 0.1667, 0.2574], ["H", 0.3333, 0.5, 0.2574], ["H", 0.5, 0.8333, 0.2574], ["H", 0.5, 0.3333, 0.2574], ["H", 0.6667, 0.6667, 0.2574], ["H", 0.8333, 0.0, 0.2574], ["H", 0.6667, 0.1667, 0.2574], ["H", 0.8333, 0.5, 0.2574], ["H", 0.0, 0.8333, 0.2574], ["H", 0.0, 0.3333, 0.2574], ["In", 0.1355, 0.6507, 0.9341], ["O", 0.7949, 0.9405, 0.6946], ["O", 0.4612, 0.802, 0.7921], ["O", 0.4795, 0.4948, 0.7935], ["O", 0.3321, 0.6861, 0.9651], ["O", 0.0661, 0.9424, 0.7029], ["In", 0.9292, 0.3226, 0.8246], ["B", 0.4954, 0.7617, 0.719], ["O", 0.9467, 0.5261, 0.9058], ["B", 0.0921, 0.7672, 0.7839], ["B", 0.8071, 0.002, 0.825], ["O", 0.1596, 0.8219, 0.8088], ["O", 0.5639, 0.7067, 0.9095], ["In", 0.3513, 0.5875, 0.7786], ["O", 0.9017, 0.4116, 0.8618], ["O", 0.7934, 0.1133, 0.8112], ["O", 0.7214, 0.6757, 0.7634], ["B", 0.0142, 0.4571, 0.772], ["B", 0.8561, 0.7037, 0.7585], ["O", 0.8494, 0.1698, 0.9648], ["In", 0.5005, 0.8321, 0.9354], ["O", 0.2486, 0.4799, 0.6871], ["B", 0.5916, 0.1848, 0.9469], ["In", 0.4079, 0.6459, 0.875], ["B", 0.4517, 0.3648, 0.782], ["In", 0.3863, 0.1532, 0.8523], ["O", 0.4838, 0.4995, 0.9659], ["In", 0.1956, 0.862, 0.7234], ["O", 0.8618, 0.0212, 0.8522], ["O", 0.1369, 0.8176, 0.9055], ["O", 0.9974, 0.9976, 0.6358], ["B", 0.5908, 0.432, 0.6926], ["O", 0.1173, 0.3178, 0.8269], ["O", 0.331, 0.1699, 0.9648], ["O", 0.104, 0.6602, 0.8653], ["B", 0.2651, 0.1653, 0.7511], ["O", 0.178, 0.3499, 0.6341], ["In", 0.6872, 0.6411, 0.9315], ["O", 0.5001, 0.9858, 0.6369], ["O", 0.8623, 0.8217, 0.9102], ["O", 0.0695, 0.1715, 0.6996], ["O", 0.9032, 0.6948, 0.7305], ["O", 0.6552, 0.8103, 0.6357], ["O", 0.5316, 0.0359, 0.9627], ["O", 0.4921, 0.4683, 0.6336], ["O", 0.6085, 0.8852, 0.7323], ["O", 0.7225, 0.5262, 0.8398], ["In", 0.8368, 0.7683, 0.6921], ["In", 0.0298, 0.1809, 0.6569], ["B", 0.1747, 0.8016, 0.8777], ["O", 0.3779, 0.9641, 0.6979], ["In", 0.7427, 0.8709, 0.8828], ["O", 0.7019, 0.0999, 0.7011], ["In", 0.7226, 0.3339, 0.8909], ["O", 0.6228, 0.574, 0.69], ["B", 0.1559, 0.5264, 0.6927], ["O", 0.9098, 0.6232, 0.6774], ["O", 0.9962, 0.4986, 0.7984], ["O", 0.3518, 0.4264, 0.9227], ["O", 0.4802, 0.174, 0.9262], ["O", 0.3108, 0.5692, 0.8316], ["O", 0.9714, 0.5225, 0.636], ["O", 0.663, 0.4993, 0.8912], ["O", 0.0073, 0.0132, 0.9647], ["B", 0.6694, 0.5596, 0.8634], ["O", 0.9461, 0.2296, 0.9159], ["O", 0.2779, 0.9123, 0.8619], ["In", 0.7, 0.6571, 0.8085], ["O", 0.1559, 0.8284, 0.9633], ["O", 0.8421, 0.6595, 0.6331], ["O", 0.8342, 0.1554, 0.6372], ["O", 0.1657, 0.831, 0.6359], ["B", 0.0831, 0.0671, 0.7142], ["O", 0.4931, 0.775, 0.6881], ["In", 0.3152, 0.8192, 0.6625], ["O", 0.2148, 0.36, 0.9657], ["In", 0.5404, 0.1456, 0.7194], ["O", 0.9011, 0.3919, 0.752], ["O", 0.657, 0.3802, 0.7119], ["O", 0.6567, 0.823, 0.9636], ["In", 0.0117, 0.2757, 0.7329], ["O", 0.4622, 0.0876, 0.8106], ["O", 0.3327, 0.0941, 0.7422], ["B", 0.4885, 0.3212, 0.6452], ["O", 0.407, 0.6473, 0.7347], ["O", 0.6353, 0.9818, 0.9007], ["O", 0.6259, 0.3353, 0.6349], ["O", 0.1775, 0.6665, 0.6946], ["O", 0.6354, 0.3049, 0.9662], ["O", 0.6245, 0.6623, 0.8578], ["In", 0.3566, 0.8606, 0.8223], ["O", 0.0127, 0.4128, 0.6987], ["B", 0.7404, 0.0027, 0.7178], ["In", 0.1521, 0.2741, 0.9075], ["In", 0.8884, 0.4992, 0.715], ["O", 0.2306, 0.4217, 0.8727], ["O", 0.4797, 0.3268, 0.6765], ["O", 0.7242, 0.2212, 0.9291], ["In", 0.6583, 0.9702, 0.7759], ["O", 0.3179, 0.715, 0.9081], ["O", 0.339, 0.6662, 0.6353], ["O", 0.5857, 0.1249, 0.7648], ["B", 0.5244, 0.1692, 0.7865], ["O", 0.3222, 0.2907, 0.7669], ["O", 0.2314, 0.1249, 0.9173], ["O", 0.5129, 0.8813, 0.8567], ["O", 0.5902, 0.1347, 0.8687], ["O", 0.1545, 0.7415, 0.7597], ["O", 0.3609, 0.1983, 0.6341], ["B", 0.9125, 0.6009, 0.6482], ["O", 0.8285, 0.6603, 0.9635], ["O", 0.8334, 0.0747, 0.7425], ["O", 0.5413, 0.3086, 0.7849], ["O", 0.9478, 0.74, 0.7822], ["O", 0.1201, 0.1105, 0.7435], ["O", 0.7532, 0.8804, 0.8077], ["B", 0.5751, 0.0015, 0.8753], ["In", 0.6627, 0.974, 0.6621], ["B", 0.3508, 0.1602, 0.9354], ["O", 0.0097, 0.496, 0.9643], ["B", 0.9899, 0.5395, 0.8774], ["O", 0.1345, 0.4411, 0.7645], ["In", 0.4405, 0.5804, 0.665], ["B", 0.8474, 0.2095, 0.9365], ["In", 0.0536, 0.9112, 0.9327], ["B", 0.3485, 0.4305, 0.9514], ["B", 0.2162, 0.4306, 0.8422]]}, "structure_after_r2scan": {"lattice_angstrom": [[9.228, 5.328, 0.0], [-9.228, 5.328, 0.0], [0.0, 0.0, 45.73]], "sites_fractional": [["Si", 0.9942, 0.5037, 0.6007], ["Si", 0.1659, 0.8334, 0.6004], ["Si", 0.0, 0.0011, 0.6008], ["Si", 0.173, 0.3362, 0.5978], ["Si", 0.332, 0.6634, 0.5981], ["Si", 0.334, 0.1666, 0.5979], ["Si", 0.4985, 0.4926, 0.5978], ["Si", 0.666, 0.8287, 0.5998], ["Si", 0.4985, 0.9958, 0.6002], ["Si", 0.6581, 0.3304, 0.5994], ["Si", 0.833, 0.6657, 0.5983], ["Si", 0.8337, 0.1652, 0.6007], ["C", 0.1637, 0.6647, 0.586], ["C", 0.3331, 0.9979, 0.5859], ["C", 0.1656, 0.1651, 0.5851], ["C", 0.3363, 0.5007, 0.5843], ["C", 0.4996, 0.8312, 0.5855], ["C", 0.4979, 0.3304, 0.583], ["C", 0.6653, 0.663, 0.5858], ["C", 0.8317, 0.9987, 0.5861], ["C", 0.6661, 0.1652, 0.5873], ["C", 0.8281, 0.4962, 0.5854], ["C", 0.9993, 0.8337, 0.5861], ["C", 0.9997, 0.3355, 0.5877], ["Si", 0.1659, 0.6664, 0.5446], ["Si", 0.3335, 0.9995, 0.5446], ["Si", 0.1664, 0.166, 0.5442], ["Si", 0.3344, 0.5004, 0.5437], ["Si", 0.5003, 0.8335, 0.5444], ["Si", 0.5, 0.3332, 0.5432], ["Si", 0.6665, 0.6662, 0.5443], ["Si", 0.8332, 1.0, 0.5448], ["Si", 0.6667, 0.1663, 0.545], ["Si", 0.8323, 0.4991, 0.5443], ["Si", 0.0004, 0.8342, 0.5447], ["Si", 0.9997, 0.334, 0.5451], ["C", 0.1667, 0.5, 0.5306], ["C", 0.3333, 0.8333, 0.5306], ["C", 0.1667, 1.0, 0.5306], ["C", 0.3333, 0.3333, 0.5306], ["C", 0.5, 0.6667, 0.5306], ["C", 0.5, 0.1667, 0.5306], ["C", 0.6667, 0.5, 0.5306], ["C", 0.8333, 0.8333, 0.5306], ["C", 0.6667, 1.0, 0.5306], ["C", 0.8333, 0.3333, 0.5306], ["C", 0.0, 0.6667, 0.5306], ["C", 0.0, 0.1667, 0.5306], ["Si", 0.1667, 0.5, 0.4891], ["Si", 0.3333, 0.8333, 0.4891], ["Si", 0.1667, 1.0, 0.4891], ["Si", 0.3333, 0.3333, 0.4891], ["Si", 0.5, 0.6667, 0.4891], ["Si", 0.5, 0.1667, 0.4891], ["Si", 0.6667, 0.5, 0.4891], ["Si", 0.8333, 0.8333, 0.4891], ["Si", 0.6667, 1.0, 0.4891], ["Si", 0.8333, 0.3333, 0.4891], ["Si", 0.0, 0.6667, 0.4891], ["Si", 0.0, 0.1667, 0.4891], ["C", 0.1667, 0.6667, 0.4753], ["C", 0.3333, 0.0, 0.4753], ["C", 0.1667, 0.1667, 0.4753], ["C", 0.3333, 0.5, 0.4753], ["C", 0.5, 0.8333, 0.4753], ["C", 0.5, 0.3333, 0.4753], ["C", 0.6667, 0.6667, 0.4753], ["C", 0.8333, 0.0, 0.4753], ["C", 0.6667, 0.1667, 0.4753], ["C", 0.8333, 0.5, 0.4753], ["C", 0.0, 0.8333, 0.4753], ["C", 0.0, 0.3333, 0.4753], ["Si", 0.1667, 0.6667, 0.4341], ["Si", 0.3333, 0.0, 0.4341], ["Si", 0.1667, 0.1667, 0.4341], ["Si", 0.3333, 0.5, 0.4341], ["Si", 0.5, 0.8333, 0.4341], ["Si", 0.5, 0.3333, 0.4341], ["Si", 0.6667, 0.6667, 0.4341], ["Si", 0.8333, 0.0, 0.4341], ["Si", 0.6667, 0.1667, 0.4341], ["Si", 0.8333, 0.5, 0.4341], ["Si", 0.0, 0.8333, 0.4341], ["Si", 0.0, 0.3333, 0.4341], ["C", 1.0, 0.5, 0.4204], ["C", 0.1667, 0.8333, 0.4204], ["C", 0.0, 0.0, 0.4204], ["C", 0.1667, 0.3333, 0.4204], ["C", 0.3333, 0.6667, 0.4204], ["C", 0.3333, 0.1667, 0.4204], ["C", 0.5, 0.5, 0.4204], ["C", 0.6667, 0.8333, 0.4204], ["C", 0.5, 1.0, 0.4204], ["C", 0.6667, 0.3333, 0.4204], ["C", 0.8333, 0.6667, 0.4204], ["C", 0.8333, 0.1667, 0.4204], ["Si", 1.0, 0.5, 0.379], ["Si", 0.1667, 0.8333, 0.379], ["Si", 0.0, 0.0, 0.379], ["Si", 0.1667, 0.3333, 0.379], ["Si", 0.3333, 0.6667, 0.379], ["Si", 0.3333, 0.1667, 0.379], ["Si", 0.5, 0.5, 0.379], ["Si", 0.6667, 0.8333, 0.379], ["Si", 0.5, 1.0, 0.379], ["Si", 0.6667, 0.3333, 0.379], ["Si", 0.8333, 0.6667, 0.379], ["Si", 0.8333, 0.1667, 0.379], ["C", 0.1667, 0.6667, 0.3652], ["C", 0.3333, 0.0, 0.3652], ["C", 0.1667, 0.1667, 0.3652], ["C", 0.3333, 0.5, 0.3652], ["C", 0.5, 0.8333, 0.3652], ["C", 0.5, 0.3333, 0.3652], ["C", 0.6667, 0.6667, 0.3652], ["C", 0.8333, 0.0, 0.3652], ["C", 0.6667, 0.1667, 0.3652], ["C", 0.8333, 0.5, 0.3652], ["C", 0.0, 0.8333, 0.3652], ["C", 0.0, 0.3333, 0.3652], ["H", 0.1667, 0.6667, 0.3418], ["H", 0.3333, 0.0, 0.3418], ["H", 0.1667, 0.1667, 0.3418], ["H", 0.3333, 0.5, 0.3418], ["H", 0.5, 0.8333, 0.3418], ["H", 0.5, 0.3333, 0.3418], ["H", 0.6667, 0.6667, 0.3418], ["H", 0.8333, 0.0, 0.3418], ["H", 0.6667, 0.1667, 0.3418], ["H", 0.8333, 0.5, 0.3418], ["H", 0.0, 0.8333, 0.3418], ["H", 0.0, 0.3333, 0.3418], ["Si", 0.0009, 0.4987, 0.9993], ["Si", 0.1649, 0.8322, 0.999], ["Si", 0.0012, 0.0034, 0.9993], ["Si", 0.1729, 0.3373, 0.0016], ["Si", 0.3323, 0.6709, 0.0004], ["Si", 0.3329, 0.1675, 0.0006], ["Si", 0.4988, 0.5018, 0.0026], ["Si", 0.6663, 0.8341, 0.9991], ["Si", 0.5053, 0.0065, 0.0001], ["Si", 0.6642, 0.3305, 0.0009], ["Si", 0.8355, 0.6675, 0.9993], ["Si", 0.8368, 0.1675, 0.0007], ["C", 0.1651, 0.6675, 0.0138], ["C", 0.3343, 0.0006, 0.0126], ["C", 0.168, 0.1683, 0.0141], ["C", 0.335, 0.5053, 0.015], ["C", 0.5013, 0.8374, 0.0131], ["C", 0.499, 0.3343, 0.0142], ["C", 0.6682, 0.6678, 0.0132], ["C", 0.8331, 0.9994, 0.0134], ["C", 0.6702, 0.1684, 0.0145], ["C", 0.8327, 0.4991, 0.0128], ["C", 0.0008, 0.8352, 0.0131], ["C", 0.0033, 0.3338, 0.0136], ["Si", 0.166, 0.6668, 0.0549], ["Si", 0.3332, 0.9996, 0.0547], ["Si", 0.1666, 0.1666, 0.0552], ["Si", 0.3333, 0.5011, 0.0557], ["Si", 0.5004, 0.8345, 0.0548], ["Si", 0.4996, 0.3334, 0.0554], ["Si", 0.6674, 0.6671, 0.0549], ["Si", 0.8331, 0.9995, 0.0548], ["Si", 0.6674, 0.1666, 0.0554], ["Si", 0.8333, 0.4999, 0.0546], ["Si", 0.0001, 0.8335, 0.0546], ["Si", 0.0007, 0.3334, 0.055], ["C", 0.1667, 0.5, 0.0687], ["C", 0.3333, 0.8333, 0.0687], ["C", 0.1667, 1.0, 0.0687], ["C", 0.3333, 0.3333, 0.0687], ["C", 0.5, 0.6667, 0.0687], ["C", 0.5, 0.1667, 0.0687], ["C", 0.6667, 0.5, 0.0687], ["C", 0.8333, 0.8333, 0.0687], ["C", 0.6667, 1.0, 0.0687], ["C", 0.8333, 0.3333, 0.0687], ["C", 0.0, 0.6667, 0.0687], ["C", 0.0, 0.1667, 0.0687], ["Si", 0.1667, 0.5, 0.1101], ["Si", 0.3333, 0.8333, 0.1101], ["Si", 0.1667, 1.0, 0.1101], ["Si", 0.3333, 0.3333, 0.1101], ["Si", 0.5, 0.6667, 0.1101], ["Si", 0.5, 0.1667, 0.1101], ["Si", 0.6667, 0.5, 0.1101], ["Si", 0.8333, 0.8333, 0.1101], ["Si", 0.6667, 1.0, 0.1101], ["Si", 0.8333, 0.3333, 0.1101], ["Si", 0.0, 0.6667, 0.1101], ["Si", 0.0, 0.1667, 0.1101], ["C", 0.1667, 0.6667, 0.1239], ["C", 0.3333, 0.0, 0.1239], ["C", 0.1667, 0.1667, 0.1239], ["C", 0.3333, 0.5, 0.1239], ["C", 0.5, 0.8333, 0.1239], ["C", 0.5, 0.3333, 0.1239], ["C", 0.6667, 0.6667, 0.1239], ["C", 0.8333, 0.0, 0.1239], ["C", 0.6667, 0.1667, 0.1239], ["C", 0.8333, 0.5, 0.1239], ["C", 0.0, 0.8333, 0.1239], ["C", 0.0, 0.3333, 0.1239], ["Si", 0.1667, 0.6667, 0.1652], ["Si", 0.3333, 0.0, 0.1652], ["Si", 0.1667, 0.1667, 0.1652], ["Si", 0.3333, 0.5, 0.1652], ["Si", 0.5, 0.8333, 0.1652], ["Si", 0.5, 0.3333, 0.1652], ["Si", 0.6667, 0.6667, 0.1652], ["Si", 0.8333, 0.0, 0.1652], ["Si", 0.6667, 0.1667, 0.1652], ["Si", 0.8333, 0.5, 0.1652], ["Si", 0.0, 0.8333, 0.1652], ["Si", 0.0, 0.3333, 0.1652], ["C", 1.0, 0.5, 0.1788], ["C", 0.1667, 0.8333, 0.1788], ["C", 0.0, 0.0, 0.1788], ["C", 0.1667, 0.3333, 0.1788], ["C", 0.3333, 0.6667, 0.1788], ["C", 0.3333, 0.1667, 0.1788], ["C", 0.5, 0.5, 0.1788], ["C", 0.6667, 0.8333, 0.1788], ["C", 0.5, 1.0, 0.1788], ["C", 0.6667, 0.3333, 0.1788], ["C", 0.8333, 0.6667, 0.1788], ["C", 0.8333, 0.1667, 0.1788], ["Si", 1.0, 0.5, 0.2202], ["Si", 0.1667, 0.8333, 0.2202], ["Si", 0.0, 0.0, 0.2202], ["Si", 0.1667, 0.3333, 0.2202], ["Si", 0.3333, 0.6667, 0.2202], ["Si", 0.3333, 0.1667, 0.2202], ["Si", 0.5, 0.5, 0.2202], ["Si", 0.6667, 0.8333, 0.2202], ["Si", 0.5, 1.0, 0.2202], ["Si", 0.6667, 0.3333, 0.2202], ["Si", 0.8333, 0.6667, 0.2202], ["Si", 0.8333, 0.1667, 0.2202], ["C", 0.1667, 0.6667, 0.234], ["C", 0.3333, 0.0, 0.234], ["C", 0.1667, 0.1667, 0.234], ["C", 0.3333, 0.5, 0.234], ["C", 0.5, 0.8333, 0.234], ["C", 0.5, 0.3333, 0.234], ["C", 0.6667, 0.6667, 0.234], ["C", 0.8333, 0.0, 0.234], ["C", 0.6667, 0.1667, 0.234], ["C", 0.8333, 0.5, 0.234], ["C", 0.0, 0.8333, 0.234], ["C", 0.0, 0.3333, 0.234], ["H", 0.1667, 0.6667, 0.2574], ["H", 0.3333, 0.0, 0.2574], ["H", 0.1667, 0.1667, 0.2574], ["H", 0.3333, 0.5, 0.2574], ["H", 0.5, 0.8333, 0.2574], ["H", 0.5, 0.3333, 0.2574], ["H", 0.6667, 0.6667, 0.2574], ["H", 0.8333, 0.0, 0.2574], ["H", 0.6667, 0.1667, 0.2574], ["H", 0.8333, 0.5, 0.2574], ["H", 0.0, 0.8333, 0.2574], ["H", 0.0, 0.3333, 0.2574], ["In", 0.1244, 0.6405, 0.9349], ["O", 0.7504, 0.9078, 0.6957], ["O", 0.392, 0.7367, 0.7885], ["O", 0.4367, 0.4556, 0.7937], ["O", 0.3284, 0.6756, 0.9648], ["O", 0.0257, 0.9167, 0.7014], ["In", 0.8984, 0.2999, 0.8247], ["B", 0.4627, 0.727, 0.714], ["O", 0.9274, 0.5042, 0.9063], ["B", 0.0221, 0.7194, 0.7772], ["B", 0.7527, 0.9883, 0.8253], ["O", 0.1202, 0.7825, 0.798], ["O", 0.5545, 0.7053, 0.9115], ["In", 0.323, 0.5375, 0.7684], ["O", 0.8648, 0.388, 0.8619], ["O", 0.75, 0.0988, 0.8094], ["O", 0.6621, 0.6838, 0.7678], ["B", 0.9945, 0.4279, 0.772], ["B", 0.783, 0.6853, 0.7588], ["O", 0.8462, 0.1659, 0.9653], ["In", 0.4874, 0.8316, 0.9364], ["O", 0.1828, 0.4357, 0.6827], ["B", 0.5872, 0.1761, 0.9479], ["In", 0.377, 0.5883, 0.8845], ["B", 0.4141, 0.3289, 0.7811], ["In", 0.3818, 0.0623, 0.8457], ["O", 0.4814, 0.4995, 0.9655], ["In", 0.1695, 0.8471, 0.7185], ["O", 0.8179, 0.0163, 0.8517], ["O", 0.1084, 0.797, 0.9042], ["O", 0.0025, 0.0123, 0.6361], ["B", 0.5692, 0.4139, 0.693], ["O", 0.0922, 0.3078, 0.8285], ["O", 0.3293, 0.1694, 0.9648], ["O", 0.0666, 0.6328, 0.864], ["B", 0.227, 0.1325, 0.7493], ["O", 0.1981, 0.3495, 0.6328], ["In", 0.6821, 0.6559, 0.9361], ["O", 0.4981, 0.9813, 0.6364], ["O", 0.8512, 0.8236, 0.9102], ["O", 0.0164, 0.1404, 0.7006], ["O", 0.8112, 0.6723, 0.7304], ["O", 0.6656, 0.8162, 0.6352], ["O", 0.5255, 0.0294, 0.963], ["O", 0.4894, 0.4601, 0.6337], ["O", 0.5512, 0.8528, 0.73], ["O", 0.6723, 0.4949, 0.8405], ["In", 0.7959, 0.7435, 0.6869], ["In", 0.0397, 0.1994, 0.6575], ["B", 0.1255, 0.7736, 0.876], ["O", 0.3581, 0.9495, 0.6954], ["In", 0.7238, 0.8627, 0.883], ["O", 0.6817, 0.0844, 0.7018], ["In", 0.6999, 0.3297, 0.8952], ["O", 0.5869, 0.5484, 0.6886], ["B", 0.1127, 0.506, 0.692], ["O", 0.8936, 0.6115, 0.6794], ["O", 0.0047, 0.4837, 0.7989], ["O", 0.3408, 0.4305, 0.9228], ["O", 0.4774, 0.1685, 0.9266], ["O", 0.272, 0.5578, 0.8423], ["O", 0.9698, 0.5222, 0.6368], ["O", 0.642, 0.4924, 0.8933], ["O", 0.0093, 0.0176, 0.9642], ["B", 0.6387, 0.5408, 0.8653], ["O", 0.9327, 0.2133, 0.9157], ["O", 0.1981, 0.8729, 0.8546], ["In", 0.6429, 0.6335, 0.8116], ["O", 0.158, 0.8259, 0.9628], ["O", 0.8397, 0.6577, 0.6344], ["O", 0.8386, 0.1621, 0.6375], ["O", 0.1641, 0.8291, 0.6356], ["B", 0.0374, 0.0369, 0.7142], ["O", 0.4649, 0.7444, 0.684], ["In", 0.3108, 0.8062, 0.6605], ["O", 0.2113, 0.356, 0.9656], ["In", 0.5166, 0.1341, 0.7157], ["O", 0.8651, 0.3656, 0.7562], ["O", 0.6348, 0.3694, 0.7141], ["O", 0.6534, 0.8219, 0.9634], ["In", 0.9319, 0.2364, 0.7302], ["O", 0.4137, 0.0349, 0.8035], ["O", 0.2987, 0.0658, 0.7401], ["B", 0.485, 0.3072, 0.6447], ["O", 0.385, 0.597, 0.7265], ["O", 0.6048, 0.9645, 0.8981], ["O", 0.6241, 0.3281, 0.6347], ["O", 0.1646, 0.6532, 0.693], ["O", 0.6357, 0.3006, 0.966], ["O", 0.5974, 0.6474, 0.8596], ["In", 0.2539, 0.7341, 0.8217], ["O", 0.9709, 0.4101, 0.7018], ["B", 0.6948, 0.9659, 0.7182], ["In", 0.1368, 0.2495, 0.9147], ["In", 0.8671, 0.5102, 0.7224], ["O", 0.215, 0.3685, 0.8744], ["O", 0.4698, 0.3004, 0.6762], ["O", 0.7137, 0.204, 0.9291], ["In", 0.5973, 0.923, 0.7753], ["O", 0.3008, 0.7037, 0.908], ["O", 0.3297, 0.6539, 0.6337], ["O", 0.5518, 0.0957, 0.7609], ["B", 0.4858, 0.1333, 0.7821], ["O", 0.2907, 0.2634, 0.764], ["O", 0.2297, 0.1132, 0.9172], ["O", 0.4586, 0.8951, 0.854], ["O", 0.5678, 0.1368, 0.8708], ["O", 0.0556, 0.6858, 0.7491], ["O", 0.3586, 0.1885, 0.633], ["B", 0.9061, 0.5943, 0.6499], ["O", 0.8406, 0.6725, 0.9632], ["O", 0.781, 0.0284, 0.7443], ["O", 0.5031, 0.2725, 0.7841], ["O", 0.8774, 0.6893, 0.781], ["O", 0.0821, 0.0758, 0.7431], ["O", 0.6821, 0.8564, 0.8115], ["B", 0.5437, 0.9922, 0.8745], ["In", 0.6662, 0.9772, 0.6603], ["B", 0.347, 0.1519, 0.936], ["O", 0.0019, 0.4876, 0.9643], ["B", 0.9582, 0.5111, 0.8775], ["O", 0.101, 0.4046, 0.7596], ["In", 0.3891, 0.5353, 0.6633], ["B", 0.8388, 0.1987, 0.9371], ["In", 0.0373, 0.8924, 0.9347], ["B", 0.3458, 0.4353, 0.952], ["B", 0.187, 0.4063, 0.8469]]}, "definitions": "The barrier for holes is the channel's valence edge less the insulator's, and that for electrons is the insulator's conduction edge less the channel's. By our own rule, the glass's valence edge passes over one filled level for every 20 anions, which in oxides usually puts it 0.2 to 0.7 eV under the highest, and with nitrogen can put it further. Its conduction edge passes over up to as many empty levels that are spread over fewer than ten atoms.", "run_times": ["r²SCAN and HSE06 on the channel's crystal (8 atoms): 8 s on 16 vCPUs (Intel Xeon).", "melt, quench and vibrations of the glass with PET-MAD, 6 runs (125 atoms): 1,385 to 3,505 s each on 4 vCPUs (AMD EPYC, Intel Xeon).", "r²SCAN relaxation of the glass in the DFT code, 6 runs (125 atoms): 205 to 581 s each on 16 vCPUs (AMD EPYC, Intel Xeon).", "levels of the glass in the DFT code, once with HSE06 and twice with dielectric-dependent PBE0, 6 runs (125 atoms): 385 to 1,865 s each on 16 vCPUs (AMD EPYC, Intel Xeon).", "melt and quench of the insulator on the channel with PET-MAD, 10 runs (295 atoms): 1,582 to 6,451 s each on 16 vCPUs (AMD EPYC).", "r²SCAN relaxation of the stack in the DFT code, 10 runs (391 atoms): 190 to 1,084 s each on 16 vCPUs (AMD EPYC, Intel Xeon)."]}